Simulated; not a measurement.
{"material": "amorphous Hf₇₇Si₁₅Zr₈ oxynitride with 22% N", "nominal_atomic_percent": {"Hf": 27.48, "N": 14.15, "O": 50.16, "Si": 5.35, "Zr": 2.86}, "how_its_cells_were_made": "The learned potential PET-MAD-S 1.6 cooled 6 melts of about 99 atoms (starting temperature 4300 to 4500 K) at 95 to 98 K/ps, with its pressure corrected to DFT's, to 45% of their starting temperature, and then to 300 K in a few ps. VASP, in r²SCAN+rVV10 without spin, then relaxed each glass's atoms and volume at 0 K. Springs kept the hot anions from pairing. So fast a quench leaves more disorder than a real glass has, and the composition may really crystallise or unmix.", "cell": "Number 2 of 6. One cell's values scatter about the glass's.", "atoms_in_the_cell": {"Hf": 27, "N": 14, "O": 49, "Si": 5, "Zr": 3}, "structure": {"method": "A learned potential's quench, last relaxed in r²SCAN+rVV10 by our DFT code.", "cubic_cell_side_angstrom": 10.795, "positions_angstrom": {"Hf": [[10.54, 10.39, 7.12], [9.95, 2.77, 7.13], [0.89, 5.12, 3.54], [6.61, 0.41, 0.91], [1.93, 1.94, 9.8], [3.27, 5.87, 0.36], [4.07, 5.76, 7.94], [8.17, 3.02, 9.99], [10.06, 8.15, 3.88], [5.03, 8.77, 9.04], [9.94, 5.7, 6.2], [10.5, 2.86, 1.37], [3.07, 2.97, 2.12], [1.32, 7.93, 1.3], [6.54, 3.7, 6.45], [0.35, 4.83, 9.32], [10.59, 7.72, 8.92], [6.12, 3.76, 2.25], [1.44, 2.45, 4.93], [7.62, 8.72, 7.08], [7.01, 5.96, 4.42], [8.97, 5.71, 1.11], [4.66, 8.06, 5.36], [1.6, 7.69, 6.17], [4.58, 0.68, 4.18], [1.14, 0.27, 2.32], [7.25, 0.93, 7.79]], "N": [[0.1, 3.92, 5.47], [2.74, 4.1, 4.06], [6.45, 2.54, 0.61], [4.43, 4.39, 1.25], [1.19, 8.91, 7.8], [9.8, 4.18, 10.79], [0.55, 6.61, 4.78], [0.59, 6.22, 7.7], [0.9, 0.43, 8.86], [4.31, 3.94, 6.45], [9.33, 4.47, 8.15], [4.92, 6.11, 4.52], [9.21, 1.56, 8.68], [0.68, 1.12, 0.55]], "O": [[3.61, 7.81, 1.31], [1.95, 6.07, 2.05], [10.74, 9.06, 5.58], [2.69, 0.99, 3.4], [10.23, 7.18, 1.9], [3.41, 4.57, 9.47], [6.1, 9.98, 7.76], [0.75, 9.04, 10.39], [7.34, 4.95, 10.4], [6.83, 7.78, 8.75], [9.44, 9.49, 8.76], [5.58, 1.65, 6.4], [5.94, 5.24, 7.98], [9.04, 7.29, 7.44], [8.89, 6.66, 4.48], [2.82, 8.59, 4.93], [7.3, 5.5, 2.35], [6.51, 2.79, 8.6], [1.32, 6.51, 10.37], [2.53, 9.93, 1.25], [2.92, 6.0, 6.18], [8.57, 9.45, 3.7], [5.29, 9.59, 0.17], [8.08, 2.4, 6.44], [5.28, 9.9, 4.99], [3.15, 1.54, 5.79], [4.86, 10.36, 2.38], [0.97, 3.15, 8.49], [10.02, 0.78, 2.94], [9.27, 6.73, 10.1], [3.65, 1.9, 0.29], [4.85, 2.37, 3.03], [6.59, 3.93, 4.39], [3.28, 9.76, 9.36], [1.63, 3.6, 0.51], [7.78, 5.27, 6.24], [7.24, 0.44, 9.82], [1.05, 2.65, 2.94], [6.75, 7.74, 5.62], [8.47, 10.2, 1.17], [0.29, 1.26, 6.11], [9.99, 4.54, 2.54], [8.93, 1.81, 0.63], [8.47, 10.48, 6.62], [4.28, 7.81, 7.33], [3.76, 2.05, 8.45], [0.67, 9.17, 2.76], [4.3, 6.92, 9.71], [7.26, 0.85, 2.85]], "Si": [[4.07, 9.41, 1.3], [4.11, 2.28, 6.87], [3.76, 4.99, 5.12], [8.62, 10.75, 2.77], [1.71, 9.77, 9.14]], "Zr": [[9.75, 0.23, 10.2], [7.78, 5.94, 8.68], [4.93, 3.13, 10.09]]}}, "density": {"method": "The volume that VASP's r²SCAN+rVV10 gave after the learned potential's quench.", "known_error": "It was 4% from the measured density (root mean square) in 45 oxide glasses and dense films.", "g_per_cm3": 8.2}, "thermal_conductivity": {"method": "Calculated by the harmonic theory of Allen and Feldman, in r²SCAN+rVV10 without spin, by our plane-wave PAW DFT code. That relaxed the cell's atoms again at its volume, to 0.003 eV/Å, and found its force constants by perturbation theory, at 500 eV and Γ. They were interpolated to 4×4×4 wavevectors, with the long-ranged forces of the Born charges. A mode's diffusivity sums its couplings to the others by the heat flux, and we gave that sum's delta function a Gaussian's standard deviation of 1.2 meV, which is four spacings of the lower half of the modes. The modes have Bose–Einstein statistics, and the structure is frozen at every temperature. Anharmonicity, the long free paths of sound waves, any electrons' heat and a film's interfaces are left out.", "known_error": "It usually reads low, and it failed its check on films. For about 55 bulk oxide glasses at room temperature, it gave a median 0.8 of the measured value, and 0.65 to 1.1 for eight in ten. About a quarter of those were measured as diffusivities, which we multiplied by our own heat capacities. For 19 oxide and nitride films the median was 0.8 too, but that range was 0.5 to 1.6, and it predicted the changes between one laboratory's films no better than assuming none. In–Zn and In–Ga–Zn oxides read 0.45 to 0.75, and no oxide of Hf or Zr could be checked. Other temperatures are nearly unchecked, and the cold values can be much lower still, as Si₃N₄'s was at 100 K.", "at_300_k_w_per_m_k": 0.719, "along_x_y_and_z_at_300_k_w_per_m_k": [0.709, 0.77, 0.677], "by_temperature_w_per_m_k": {"100 K": 0.349, "150 K": 0.481, "200 K": 0.585, "250 K": 0.662, "300 K": 0.719, "400 K": 0.791, "500 K": 0.833, "600 K": 0.858}}, "dielectric_response": {"method": "Perturbation theory in r²SCAN+rVV10 by our DFT code, on a shifted 2×2×2 mesh, with the ions' part from the harmonic modes at Γ. One soft mode can dominate that part in a cell.", "known_error": "These weren't themselves checked against measurements. In 356 oxide cells both constants were a median 2% above those of a method in VASP, whose static constant erred by about 25% against measured oxides. That one was 1.6 to 1.8 times too high for five of nine films with much La or Zr, and only 0.4 to 0.6 of the four highest measured constants, those of Nb₂O₅, SrTa₂O₆, LaLuO₃ and a bismuth borate.", "electronic_dielectric_constant": 4.64, "static_dielectric_constant": 19.1, "mean_born_charges_e": {"Hf": 4.82, "N": -2.97, "O": -2.44, "Si": 3.4, "Zr": 4.71}}, "run_times": ["r²SCAN+rVV10 relaxation, perturbation theory with a field and Allen–Feldman sums in our DFT code (98 atoms): 752 s on 16 vCPUs (AMD EPYC)."]}